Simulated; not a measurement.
{"material": "amorphous SiO₂/largely crystalline HfO₂ with an oxide layer of 50% Dy and 50% Po", "family": "dipole layers between amorphous silica and largely crystalline hafnia", "design": {"dopant": "Dy", "codopant": "Po", "share": 50}, "added_cations_1e14_per_cm2": {"Dy": 3.63, "Po": 3.63}, "method": "Learned potentials made this structure. NEP89 quenched the two films, and PET-MAD relaxed them, and then, with every mass set to 25 u, melted the middle of the stack at 5000 K, held it at 3200 K for 4.5 ps, cooled it to 1400 K in 9 ps and then to 100 K, and relaxed it. r²SCAN in our DFT code at 500 eV (PAW, Γ point, dipole correction) then relaxed it for up to 12 steps, towards 0.12 eV/Å. Atoms tagged 0 stayed where the potentials put them, and those tagged 2 moved as one body. The undoped stacks' and crystalline oxides' values were calculated beforehand in our DFT code, with the same PAW files. A threshold shift is the vacuum step of a blank, which is the same stack with a layer of HfO₂, less this stack's. The learned potential is poor for open 4f shells, so it melted Y in place of Dy, and only the DFT relaxation tells the two apart. There Dy is trivalent, with its 4f electrons held in the core, so their levels are left out of the gap.", "check_against_measurements": "This method missed its check: for six elements, differences between mean shifts were 0.32 V off, where 0.25 was allowed and predicting no change gives 0.44. That supports a large change's direction, and not its size. The other quantities are unchecked. Measured with Dy alone, in other stacks: about −0.25 V from a 1 nm cap, of which an unknown share reached the interface (Van Elshocht et al., Journal of Vacuum Science and Technology B 27, 209, 2009). No measured shift was compared for Po.", "limits": "There is no silicon channel, gate metal or fixed charge, and the layer was put at the interface by hand. The potentials have no explicit long-range electrostatics. PET-MAD's energies favour large dipoles more than r²SCAN's do, so it probably exaggerates differences between layers. The slab's free faces can set its gap. The melt's height is fixed by an assumed volume for each oxide, which the added thickness mostly repeats.", "note": "This is one small glass. Its step scatters from glass to glass by 0.6 to 1.2 V, depending on the layer, so only the mean of many is a prediction. A state's shares are as our DFT code divides it among the atoms, and another division would give other shares.", "caution": "Some of these results are doubtful; see the notes after them.", "zero_of_the_shifts": "The blank only adds HfO₂ to HfO₂, which should shift nothing, yet its vacuum step lies 0.26 ± 0.05 V from that of the stack with no layer, for an unknown cause. So the zero of these shifts is unsure by about that much, and those from the blank were mostly more negative than the measured ones.", "threshold_shift_of_all_cells_V": {"mean": -0.681, "standard_error": 0.073, "cells": 126, "mean_from_the_stack_with_no_layer": -0.402}, "r2SCAN": {"vacuum_step_hafnia_less_silica_eV": -1.015, "slab_gap_eV": 2.874, "highest_filled_state_shares": {"O": 0.86, "Si": 0.04, "Hf": 0.01, "Po": 0.09, "Dy": 0.0}, "lowest_empty_state_shares": {"O": 0.42, "Si": 0.01, "Hf": 0.01, "Po": 0.54, "Dy": 0.01}, "threshold_shift_V": -0.593, "largest_force_left_eV_per_angstrom": 0.447, "dopants": {"Dy": {"effective_coordination_number": 5.52, "oxygen_bond_angstrom": 2.271, "share_of_its_oxygens_on_Si": 0.2, "share_of_its_oxygens_on_Hf": 0.8}, "Po": {"effective_coordination_number": 3.94, "oxygen_bond_angstrom": 2.092, "share_of_its_oxygens_on_Si": 0.53, "share_of_its_oxygens_on_Hf": 0.47}}, "Si_O_Si_bridges": 42, "oxygens_on_one_Si": 12, "O_O_bonds": 0}, "structure_from_the_learned_potentials": {"cell_angstrom": [10.5, 10.5, 29.0], "elements": "O O O Si O Si O Si O O O Si Si O Si O Si O O Si O O O Si Si O O O Si Si O Si O Si O Si O Si O Si O O Si O Si O O O O Si O O O O O O O O O O Si O Si O Si O O O O O Si O Hf Hf O Hf O O O O O O Hf O Hf Hf O Hf O Hf O O O O O Hf Hf Hf O O Hf O Hf O O O O Hf Hf O O O Hf O O O Hf O O Hf O O O Hf O O O O O O Hf O Hf O O O Hf O O Hf O O Hf O O O O Po O O Dy O Dy O Dy Po O O Dy O Po O O O Po O", "tags": "1110100110100011111010010000001110010101011001001011010100111100100011102221121221221211112211121112121211212121221211222122212121112122121212211111111111111111111111", "positions_angstrom": [[2.75, 5.74, 9.764], [7.205, 4.496, 16.239], [4.576, 0.228, 9.638], [3.048, 6.274, 8.3], [6.108, 6.282, 9.853], [3.704, 4.766, 5.835], [3.866, 1.414, 7.345], [6.888, 9.047, 10.952], [1.506, 5.195, 11.827], [5.513, 8.206, 5.22], [5.124, 3.273, 13.702], [8.765, 9.824, 6.153], [5.03, 0.634, 8.162], [2.208, 0.648, 5.396], [4.368, 8.177, 12.651], [6.922, 0.091, 11.444], [5.708, 7.465, 8.809], [1.132, 0.465, 15.503], [8.263, 1.631, 9.773], [8.962, 6.721, 6.344], [10.376, 3.247, 14.032], [8.94, 5.704, 7.624], [10.147, 10.12, 5.308], [2.595, 4.53, 10.786], [7.987, 1.631, 8.139], [7.657, 6.452, 5.373], [0.04, 3.918, 8.781], [5.44, 9.821, 7.27], [5.764, 9.775, 5.663], [8.961, 4.293, 8.42], [5.705, 8.244, 11.747], [7.385, 1.619, 11.162], [2.206, 3.165, 9.988], [3.611, 1.467, 5.745], [2.461, 5.691, 5.232], [1.345, 7.108, 15.11], [8.666, 0.412, 7.342], [9.948, 8.925, 11.168], [1.766, 6.825, 7.478], [0.844, 10.311, 8.948], [6.324, 6.992, 7.417], [7.93, 4.38, 9.68], [5.343, 3.607, 12.133], [6.371, 1.542, 8.212], [6.106, 6.777, 5.812], [10.239, 9.922, 12.378], [8.414, 3.063, 7.49], [5.112, 5.533, 5.409], [2.024, 10.117, 10.1], [1.471, 6.856, 5.87], [6.465, 8.776, 9.401], [10.126, 9.523, 9.639], [4.819, 0.511, 5.068], [4.851, 7.705, 14.089], [8.879, 8.308, 6.749], [6.366, 4.809, 11.908], [3.632, 4.993, 7.455], [3.628, 3.132, 5.422], [3.889, 4.096, 11.615], [0.617, 1.406, 8.799], [1.48, 6.834, 12.177], [8.374, 8.508, 11.198], [1.202, 9.896, 5.815], [1.726, 8.403, 5.335], [7.236, 5.495, 10.692], [1.096, 9.805, 7.419], [4.09, 7.516, 8.498], [7.354, 10.024, 5.336], [8.477, 6.049, 11.509], [0.092, 2.497, 11.214], [0.629, 2.717, 9.729], [10.402, 6.494, 5.602], [4.152, 9.427, 23.498], [9.409, 9.422, 23.51], [5.299, 0.674, 23.932], [3.055, 9.442, 19.631], [4.13, 3.998, 19.35], [0.372, 2.422, 22.113], [9.893, 6.268, 19.078], [5.624, 5.926, 22.113], [5.295, 4.176, 23.927], [1.743, 9.43, 18.101], [4.148, 5.923, 23.497], [8.155, 2.422, 21.927], [2.77, 10.383, 14.606], [1.49, 0.674, 22.395], [6.864, 4.158, 20.376], [0.61, 7.719, 18.305], [10.342, 4.338, 16.729], [8.174, 5.691, 19.865], [0.375, 9.423, 22.115], [8.15, 5.925, 21.926], [9.232, 1.579, 15.919], [9.212, 3.865, 19.449], [4.371, 7.679, 20.075], [1.484, 7.672, 22.391], [5.505, 4.323, 17.818], [2.765, 2.337, 19.752], [7.298, 7.699, 20.203], [2.858, 0.678, 23.871], [9.026, 3.504, 15.638], [0.052, 7.668, 23.925], [3.202, 5.928, 19.723], [5.294, 7.674, 23.928], [1.728, 4.229, 20.294], [6.869, 0.68, 20.362], [8.113, 0.674, 23.888], [5.861, 7.687, 18.626], [4.149, 2.423, 23.5], [8.243, 2.305, 12.39], [2.898, 5.92, 21.908], [4.17, 3.163, 16.642], [1.486, 4.172, 22.393], [2.903, 9.434, 21.91], [1.334, 2.492, 18.324], [5.63, 9.426, 22.118], [7.77, 2.394, 19.738], [1.822, 5.93, 18.263], [2.855, 4.175, 23.866], [9.406, 2.419, 23.51], [0.37, 5.921, 22.11], [9.66, 9.062, 18.524], [8.109, 7.674, 23.883], [6.74, 4.174, 22.409], [0.052, 4.17, 23.928], [6.489, 2.532, 18.16], [2.902, 2.421, 21.909], [1.774, 0.605, 20.323], [2.856, 7.676, 23.86], [4.006, 0.841, 19.156], [8.197, 9.701, 19.714], [9.109, 1.008, 19.128], [9.404, 5.92, 23.509], [0.51, 7.655, 11.204], [8.108, 4.173, 23.883], [8.158, 9.431, 21.927], [0.461, 4.402, 18.581], [0.056, 0.671, 23.93], [1.758, 7.726, 20.159], [6.744, 0.675, 22.412], [4.9, 5.357, 15.536], [5.629, 2.424, 22.119], [6.739, 7.675, 22.41], [4.417, 6.176, 18.015], [3.757, 9.74, 12.64], [6.303, 7.439, 16.437], [6.836, 5.833, 18.448], [3.506, 3.966, 14.942], [4.315, 0.268, 15.65], [4.341, 8.958, 17.894], [4.045, 7.506, 16.143], [2.447, 5.95, 15.455], [0.186, 0.622, 17.562], [0.336, 7.399, 16.308], [10.412, 1.084, 13.713], [6.788, 6.077, 14.937], [5.895, 2.375, 11.224], [6.839, 9.503, 18.296], [5.357, 0.518, 17.519], [3.058, 7.295, 12.165], [3.266, 0.771, 11.206], [8.386, 4.711, 14.047], [2.33, 8.438, 14.971], [2.136, 1.15, 13.121], [9.471, 4.156, 12.355], [0.742, 6.839, 13.633]]}, "structure_after_r2SCAN": {"cell_angstrom": [10.5, 10.5, 29.0], "elements": "O O O Si O Si O Si O O O Si Si O Si O Si O O Si O O O Si Si O O O Si Si O Si O Si O Si O Si O Si O O Si O Si O O O O Si O O O O O O O O O O Si O Si O Si O O O O O Si O Hf Hf O Hf O O O O O O Hf O Hf Hf O Hf O Hf O O O O O Hf Hf Hf O O Hf O Hf O O O O Hf Hf O O O Hf O O O Hf O O Hf O O O Hf O O O O O O Hf O Hf O O O Hf O O Hf O O Hf O O O O Po O O Dy O Dy O Dy Po O O Dy O Po O O O Po O", "tags": "1110100110100011111010010000001110010101011001001011010100111100100011102221121221221211112211121112121211212121221211222122212121112122121212211111111111111111111111", "positions_angstrom": [[2.839, 5.728, 9.779], [7.126, 4.437, 16.092], [4.57, 0.239, 9.634], [3.048, 6.274, 8.3], [6.155, 6.255, 9.845], [3.704, 4.766, 5.835], [3.866, 1.414, 7.345], [6.936, 8.968, 10.954], [1.573, 5.165, 11.795], [5.513, 8.206, 5.22], [5.208, 3.0, 13.617], [8.765, 9.824, 6.153], [5.03, 0.634, 8.162], [2.208, 0.648, 5.396], [4.392, 8.282, 12.592], [6.989, 0.014, 11.432], [5.709, 7.437, 8.816], [1.308, 0.352, 15.413], [8.309, 1.594, 9.751], [8.962, 6.721, 6.344], [10.395, 3.14, 14.002], [8.94, 5.704, 7.624], [10.147, 10.12, 5.308], [2.65, 4.488, 10.76], [7.987, 1.631, 8.139], [7.657, 6.452, 5.373], [0.04, 3.918, 8.781], [5.44, 9.821, 7.27], [5.764, 9.775, 5.663], [8.961, 4.293, 8.42], [5.799, 8.132, 11.797], [7.425, 1.54, 11.127], [2.233, 3.178, 9.889], [3.611, 1.467, 5.745], [2.461, 5.691, 5.232], [1.391, 6.989, 15.043], [8.666, 0.412, 7.342], [9.982, 8.858, 11.121], [1.766, 6.825, 7.478], [0.823, 10.31, 8.93], [6.324, 6.992, 7.417], [7.962, 4.359, 9.697], [5.383, 3.484, 12.088], [6.371, 1.542, 8.212], [6.106, 6.777, 5.812], [10.26, 9.832, 12.346], [8.414, 3.063, 7.49], [5.112, 5.533, 5.409], [2.007, 10.127, 10.056], [1.471, 6.856, 5.87], [6.438, 8.754, 9.419], [10.109, 9.511, 9.611], [4.819, 0.511, 5.068], [4.728, 8.298, 14.151], [8.879, 8.308, 6.749], [6.321, 4.752, 11.881], [3.632, 4.993, 7.455], [3.628, 3.132, 5.422], [3.888, 3.932, 11.613], [0.612, 1.405, 8.744], [1.541, 6.809, 12.122], [8.417, 8.395, 11.144], [1.202, 9.896, 5.815], [1.726, 8.403, 5.335], [7.25, 5.452, 10.723], [1.096, 9.805, 7.419], [4.09, 7.516, 8.498], [7.354, 10.024, 5.336], [8.477, 5.941, 11.595], [0.183, 2.453, 11.171], [0.661, 2.71, 9.673], [10.402, 6.494, 5.602], [4.348, 9.398, 23.284], [9.605, 9.394, 23.296], [5.495, 0.645, 23.718], [3.28, 9.404, 19.424], [4.338, 3.955, 19.34], [0.569, 2.393, 21.9], [10.165, 6.227, 18.965], [5.82, 5.897, 21.899], [5.491, 4.148, 23.714], [1.964, 9.355, 17.901], [4.344, 5.895, 23.284], [8.351, 2.394, 21.714], [2.946, 10.274, 14.504], [1.686, 0.645, 22.182], [7.008, 4.135, 20.043], [0.799, 7.677, 18.134], [10.198, 4.188, 16.684], [8.441, 5.682, 19.688], [0.572, 9.395, 21.901], [8.346, 5.897, 21.713], [9.338, 1.391, 15.782], [9.493, 3.854, 19.436], [4.576, 7.661, 19.834], [1.681, 7.644, 22.178], [5.898, 4.257, 18.027], [2.972, 2.308, 19.557], [7.495, 7.683, 20.0], [3.055, 0.65, 23.657], [8.963, 3.296, 15.562], [0.248, 7.64, 23.712], [3.397, 5.895, 19.54], [5.49, 7.646, 23.715], [1.911, 4.195, 20.085], [7.088, 0.655, 20.151], [8.309, 0.646, 23.675], [6.086, 7.663, 18.372], [4.345, 2.395, 23.286], [8.29, 2.238, 12.326], [3.094, 5.892, 21.695], [4.567, 3.38, 16.629], [1.682, 4.143, 22.179], [3.1, 9.406, 21.697], [1.584, 2.495, 18.085], [5.826, 9.398, 21.905], [8.088, 2.328, 19.568], [2.056, 5.885, 18.044], [3.051, 4.147, 23.653], [9.603, 2.391, 23.296], [0.566, 5.892, 21.896], [9.886, 9.032, 18.383], [8.306, 7.646, 23.67], [6.936, 4.146, 22.196], [0.248, 4.142, 23.714], [6.872, 2.424, 17.938], [3.098, 2.393, 21.696], [1.963, 0.572, 20.078], [3.052, 7.647, 23.647], [4.228, 0.813, 18.956], [8.382, 9.653, 19.522], [9.379, 0.953, 18.997], [9.6, 5.892, 23.295], [0.577, 7.607, 11.112], [8.305, 4.145, 23.67], [8.355, 9.403, 21.714], [0.662, 4.365, 18.386], [0.252, 0.642, 23.717], [1.973, 7.688, 19.96], [6.94, 0.647, 22.199], [4.921, 5.528, 14.628], [5.825, 2.396, 21.906], [6.935, 7.646, 22.196], [4.7, 6.045, 17.868], [3.811, 9.816, 12.369], [6.369, 7.346, 16.235], [7.191, 5.873, 18.209], [3.759, 3.83, 14.908], [4.28, 0.613, 15.563], [4.544, 8.925, 17.638], [4.096, 7.331, 16.016], [2.494, 5.805, 15.312], [0.467, 0.555, 17.475], [0.325, 7.19, 16.215], [10.522, 0.951, 13.743], [6.936, 5.998, 14.815], [5.952, 2.305, 11.128], [7.062, 9.468, 18.062], [5.57, 0.502, 17.314], [3.114, 7.308, 12.173], [3.203, 0.839, 11.12], [8.334, 4.488, 13.962], [2.316, 8.35, 15.022], [2.187, 1.068, 13.068], [9.516, 4.019, 12.33], [0.77, 6.818, 13.552]]}, "notes_on_the_results": {"known_limit": "Where our DFT code holds a lanthanide's 4f shell in the core, it uses pslibrary's PAW files with an added f projector. That projector was set by agreement with VASP, so a repeat in VASP isn't wholly independent. "}, "run_times": ["melt and quench of 2 cells with the learned potential PET-MAD, 64 runs (166 atoms): 2,064 to 7,037 s each on 4 vCPUs (AMD EPYC, Intel Xeon).", "r²SCAN relaxation in our DFT code, 128 runs (166 atoms): 518 to 2,985 s each on 16 vCPUs (AMD EPYC, Intel Xeon).", "HSE06 single point in our DFT code, 4 runs (166 atoms): 875 to 1,582 s each on 16 vCPUs (AMD EPYC, Intel Xeon)."]}